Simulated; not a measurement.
{"formula": "C3H5N2O4PZn", "space_group": "P2_1/c", "property": "effective masses", "method": {"name": "r²SCAN+rVV10 without spin–orbit coupling or phonons, as the bare bands' conductivity masses, averaged over each edge's carriers at 300 K", "program": "The DFT code and BoltzTraP2 26.3.1"}, "notes": ["A carrier's mass is the harmonic mean over directions.", "The distance to the next band is the least at one k-point, among the states within 0.1 eV of the edge.", "A density-of-states mass gives the effective density of states at 300 K, and can lie under the conductivity mass where a band isn't parabolic.", "Values are capped at 50 mₑ. A heavier mass is only rough, and the interpolation's noise can make it far too light.", "Coordinates of k are in the reciprocal axes of the conventional cell.", "The remaining notes are on the crystal's structure and ground state.", "The gap in r²SCAN+rVV10 is typically 20 to 30% too narrow, by our tests."], "caution": "Some of these results are doubtful; see the notes after them.", "structure": {"cell": {"a": 5.069, "b": 7.56, "c": 17.258, "beta": 90.96}, "sites": [["Zn", "4e", 0.1742, 0.1424, 0.42], ["C", "4e", 0.0876, 0.1482, 0.2489], ["C", "4e", 0.2013, 0.2033, 0.182], ["C", "4e", 0.444, 0.2086, 0.7818], ["P", "4e", 0.3259, 0.7394, 0.9868], ["O", "4e", 0.1926, 0.6893, 0.0621], ["O", "4e", 0.2086, 0.5849, 0.4509], ["O", "4e", 0.2804, 0.6035, 0.9226], ["O", "4e", 0.3782, 0.2264, 0.9975], ["N", "4e", 0.241, 0.2043, 0.311], ["N", "4e", 0.4248, 0.2065, 0.7041], ["H", "4e", 0.0903, 0.5727, 0.243], ["H", "4e", 0.1449, 0.1865, 0.122], ["H", "4e", 0.2684, 0.4734, 0.4761], ["H", "4e", 0.3967, 0.6502, 0.6848], ["H", "4e", 0.4441, 0.6544, 0.8347]], "relaxed_in": "r²SCAN+rVV10", "starting_structure": "a measured one from the Crystallography Open Database"}, "values": {"electron_mass_mₑ": 3.4, "electron_masses_by_direction_mₑ": {"at 7° from a": 2.7, "at 7° from the normal to the ab plane": 3.2, "along b": 4.7}, "electron_density_of_states_mass_mₑ": 1.9, "effective_density_of_conduction_states_at_300_K_per_cm3": 6.6e+19, "conduction_bottom_at": "Γ", "distance_to_the_next_conduction_band_eV": 0.0, "hole_mass_mₑ": 3.2, "hole_masses_by_direction_mₑ": {"along a": 1.6, "along b": 3.1, "along c": "over 50"}, "hole_density_of_states_mass_mₑ": 4.6, "effective_density_of_valence_states_at_300_K_per_cm3": 2.4e+20, "valence_top_at": "zone-boundary point k = (0.5, 0, 0)", "distance_to_the_next_valence_band_eV": 0.0}, "ground_state": {"method": "r²SCAN+rVV10", "program": "dft", "energy_above_hull_meV_per_atom": 124, "magnetic_order": "none"}, "notes_on_the_results": {"notes": ["Holes, whose edge lies at the zone-boundary point k = (0.5, 0, 0): 1.61 mₑ along a, 3.07 along b and 2100 along c, with a harmonic mean of 3.16. Their density-of-states mass, with all bands and valleys, is 4.56 mₑ. Two bands meet at the edge, to within 5 meV."], "on_the_method": {"known_error": "We have no test on bands as narrow as its electrons' and holes', whose masses depend strongly on the functional, and whose real carriers often hop as small polarons."}}, "run_times": {"this_property": ["r²SCAN+rVV10 single point with band energies, 6 runs (64 atoms, 18 k-points): from 19 s (bands at 30 k-points) to 2.0 min (bands at 320 k-points) on 16 vCPUs (AMD EPYC), summing to 7.1 min.", "BoltzTraP2, band interpolation and Boltzmann transport (64 atoms, 10 bands, 439 irreducible k-points): 10 s on 4 vCPUs (Intel Xeon).", "Together these used 1.9 vCPU-hours."]}}